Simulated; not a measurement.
{"formula": "LaScO2Te", "space_group": "Cmcm", "property": "relaxed structure and formation energy", "method": {"name": "r²SCAN", "program": "dft", "known_error": "On oxides and halides in our tests, it missed measured formation enthalpies by 0.07 eV per atom and volumes by 1% on average. Its competing phases and elements may have used any of our builds. Put on one zero, their energies agreed within 0.13 meV per atom in nine of ten, but about one magnetic run in fifty ended in another state."}, "notes": ["A learned potential took the relaxation's first steps, and DFT finished it. No distortion of lower symmetry was looked for, except any that an order of spins or orbitals brings, so the crystal may be unstable against one.", "The values with spin–orbit coupling rest on a further run, with no atom moved. All the others leave it out.", "The hull is built from a list of measured and predicted phases of these elements, in the same method. Most of those were relaxed by a learned potential and then loosely by DFT, which in a few left the potential's cell as it was.", "In our tests the cohesive energies of 22 transition metals missed by 0.4 eV per atom on average, and a compound carries its elements' errors in proportion.", "Our list of phases has no other structure of this formula, so none was compared.", "The gap in r²SCAN is typically 20 to 30% too narrow, by our tests.", "With spin–orbit coupling a gap in r²SCAN is usually too narrow, so it needn't be nearer the real one than the gap without."], "caution": "Some of these results are doubtful; see the notes after them.", "structure": {"cell": {"a": 5.635, "b": 12.644, "c": 5.538}, "sites": [["La", "4c", 0, 0.1035, 0.25], ["Sc", "4c", 0, 0.4358, 0.25], ["O", "8e", 0.2677, 0, 0], ["Te", "4c", 0, 0.7507, 0.25]], "relaxed_in": "r²SCAN", "before_relaxation": {"source": "a calculated one from the Alexandria database", "space_group": "Cmcm", "cell": {"a": 5.641, "b": 12.675, "c": 5.555}, "sites": [["La", "4c", 0, 0.1033, 0.25], ["Sc", "4c", 0, 0.4346, 0.25], ["O", "8e", 0.2663, 0, 0], ["Te", "4c", 0, 0.7506, 0.25]]}}, "values": {"formation_energy_eV_per_atom": -3.139, "energy_above_hull_meV_per_atom": 86, "cohesive_energy_eV_per_atom": 6.32, "band_gap_eV": 1.79, "gap_is_direct": false, "least_direct_gap_eV": 1.91, "density_g_per_cm3": 5.78, "volume_Å3_per_atom": 19.73, "magnetic_order": "none", "formation_energy_with_spin_orbit_eV_per_atom": -3.137, "band_gap_with_spin_orbit_eV": 1.66, "least_direct_gap_with_spin_orbit_eV": 1.77, "dimensions_of_bonding": 3, "is_polar": false, "nearest_neighbours_Å": {"Sc–O": 2.07, "La–O": 2.43, "La–Te": 3.33}, "neighbours": {"La": "4 O at 2.43 Å and 4 Te (2 at 3.33 and 2 at 3.38 Å) [LaO₄Te₄ square antiprism]", "Sc": "4 O at 2.07 Å, 2 Sc at 3.21 Å, 2 La at 3.53 Å and 4 Te (2 at 3.64 and 2 at 3.66 Å) [1 more Te at 3.98 Å]", "O": "2 Sc at 2.07 Å (102° apart) and 2 La at 2.43 Å", "Te": "4 La (2 at 3.33 and 2 at 3.38 Å) and 4 Sc (2 at 3.64 and 2 at 3.66 Å)"}, "shortest_distances_of_other_pairs_Å": {"La–La": 3.81}, "lowest_mixture_of_other_formulas": [{"formula": "Sc2O3", "space_group": "Ia-3", "share_of_atoms": 0.5, "formation_energy_eV_per_atom": -3.857, "structure_is_from": "the Materials Project"}, {"formula": "La2Te3", "space_group": "Pnma", "share_of_atoms": 0.25, "formation_energy_eV_per_atom": -1.886, "structure_is_by_analogy": true}, {"formula": "La2O2Te", "space_group": "I4/mmm", "share_of_atoms": 0.25, "formation_energy_eV_per_atom": -3.302, "structure_is_from": "the Materials Project"}], "energy_above_that_mixture_meV_per_atom": 86}, "notes_on_the_results": {"notes": ["In a separate calculation of its elastic constants at 0 K, a strain lowered the structure's energy, so it came out mechanically unstable. These values are for it undistorted.", "Through its 4 O and 4 Te, La shares faces with 5 Sc, edges with 6 La and 2 Sc, and corners with 4 La and 4 Sc. Through its 4 O and 4 Te, Sc shares faces with 5 La, edges with 2 La and 6 Sc, and corners with 4 La and 4 Sc.", "The formation energy is relative to double hcp La, hcp Sc (ferromagnetic in r²SCAN, unlike the real metal; the moments lower that metal by about 40 meV per Sc atom), O₂ molecules and trigonal Te.", "No moments survive from a start with parallel spins.", "The band gap is indirect, from a point near k = (0.29, 0, 0.29) to the zone-boundary point k = (0, 1, 0). The least direct gap lies at a point near k = (0.18, 0, 0.17). Here k is in the reciprocal axes of the conventional cell."]}, "run_times": {"relaxation_and_ground_state": ["The learned potential PET-MAD, first guess at the structure, which DFT may not use (10 atoms): 12 s on 4 vCPUs (AMD EPYC).", "r²SCAN single point, 3 runs (10 atoms): from 7 s (36 k-points) to 13 s (200 k-points) on 4 vCPUs (AMD EPYC), summing to 31 s.", "r²SCAN relaxation (10 atoms, 48 k-points, 6 steps): 15 s on 4 vCPUs (AMD EPYC).", "r²SCAN single point with band energies, 3 runs (10 atoms, 48 k-points): from 9 s (bands at 15 k-points) to 17 s (bands at 59 k-points) on 4 vCPUs (AMD EPYC), summing to 38 s.", "r²SCAN+SOC single point with band energies, 2 runs (10 atoms, 36 k-points): 11 s (bands at 14 k-points) and 11 s (with a search for the band edges over many further k-points) on 16 vCPUs (AMD EPYC).", "Together these used 12 vCPU-minutes."]}}